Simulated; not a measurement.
{"material": "Hf0.5Zr0.5O2 with Ce on 37.5% of the cation sites, stress-free", "wanted": "its permittivity, stiffness and piezoelectric constants", "series": ["Hf0.5Zr0.5O2 with n Ce on cation sites, in a cell of 32 formula units, stress-free: the number n changes", "Fluorite oxides with 12 Ce on cation sites, in a cell of 32 formula units, stress-free: the host changes", "Hf0.5Zr0.5O2 with 12 X on cation sites, in a cell of 32 formula units, stress-free: the element X changes"], "method": "Plane-wave PAW DFT in our DFT code, at 0 K, in a neutral periodic cell of 32 formula units, Ce12Hf10Zr10O64, with a smooth cutoff centred at 570 eV (510 in HSE06). Structures were searched with the learned potential PET-MAD, and relaxed on the forces of r²SCAN+rVV10. The cations are in one fixed quasi-random arrangement. The search for the tetragonal phase leans against forms in which Hf and Zr lose their eighth bond, so such a form can lie lower. The cell's edges are relaxed and its angles held, but for the monoclinic one. Values in r²SCAN, PBEsol, LDA and HSE06 are each relaxed again in that functional, on its own lattice. Gaps are between the last filled and the first empty level on four k-points that include Γ, after a search for lower electronic states. Optical permittivities and Born charges are by perturbation theory, on k-points that our DFT code refines. The ions' harmonic response, the stiffness and the Berry phases are by finite differences on the k-point (¼, ¼, ¼), and in HSE06 on those four points.", "definitions": "Permittivities are relative and at fixed strain, stiffnesses are at fixed field, and piezoelectric constants are the proper ones. All are those of one domain, with no part from moving walls, hopping defects or a change of phase. Axes 1, 2 and 3 are x, y and z, which lie along or near each cell's a, b and c. In the polar phase a is the long axis, and c points along the polarisation as counted from the fluorite structure. The tetragonal phase has a cell like the fluorite's, and its fourfold axis is that of its largest shift, which is usually a. d33f is along c, with the plane across it clamped. A mean is a third of the trace. The effective polar frequency is that at which one vibration with all the Born charges' strength would give the ions' part of the permittivity. The shifts are means along axis 3, for a field or a strain along it, and linearity is tested only there. Coordinations are Hoppe's effective ones.", "known_errors": ["Mean errors of r²SCAN+rVV10 against measurements at room temperature, with marks that were set beforehand: monoclinic and polar fluorites' static permittivity, 17% on 4 values (mark 25%); bulk yttria-stabilised zirconia's static permittivity, 21% on 4 values (mark 20%) and 44% on 1 change with doping, which misses; doped tetragonal and cubic films' static permittivity, 41% on 6 values (mark 25%), which misses; yttria-stabilised zirconia's optical permittivity, 9% on 1 value (mark 10%).", "For HfO2 and its alloys alone, the sizes were off by these amounts: static permittivity −31 to +145% (8 values).", "For ZrO2 and its alloys alone, the sizes were off by these amounts: static permittivity −11 to +27% (6 values); optical permittivity +9% (1 value).", "Laboratories differ by up to about half on these permittivities. Stiffnesses, piezoelectric constants, strained films and uncompensated vacancies weren't checked against measurements.", "Against denser k-meshes, in one or two doped cells, the semilocal permittivities, stiffnesses and e33 moved by 0.2% at most, and the shears' e by under 2%, but the one k-point splits tetragonal HfO2's two equal principal values by up to 6%.", "In 16 polar cells VASP, along our DFT code's patterns of shifts, differed on average by 2.9% in the ions' part of ε33, 3.7% in e33 and 0.6% in C33.", "In 3 doped hafnias, the standard deviation between two or three quasi-random arrangements was 0 to 2% in the monoclinic phase's mean static permittivity, 1 to 5% in the polar one's, 18 to 39% in the tetragonal one's and 7 to 43% in e33.", "In 5 doped zirconias, the standard deviation between two or three quasi-random arrangements was 0 to 1% in the monoclinic phase's mean static permittivity, 1 to 10% in the polar one's, 2 to 7% in the tetragonal one's and 3 to 32% in e33."], "doubts": ["Some of these results are doubtful; see the notes after them."], "phases": {"polar orthorhombic (Pca2₁)": {"not_found": "It relaxed to a structure nearer to the tetragonal phase. It ended 0.22 Å rms from the pure tetragonal phase, with 0 atoms over 0.7 Å from its sites, and 12% of the way to the antipolar phase."}, "tetragonal (P4₂/nmc)": {"mean_static_permittivity": {"r²SCAN+rVV10": 41.8, "r²SCAN": 35.3, "PBEsol": 45.1, "LDA": 34.4, "HSE06": 33.5}, "static_permittivity's_principal_values": {"r²SCAN+rVV10": [27.4, 40.6, 57.3], "r²SCAN": [26.9, 38.1, 40.9], "PBEsol": [30.2, 42.0, 63.0], "LDA": [30.1, 34.6, 38.5], "HSE06": [25.0, 36.7, 38.7]}, "mean_optical_permittivity": {"r²SCAN+rVV10": 5.73, "r²SCAN": 5.69, "PBEsol": 6.38, "LDA": 6.39, "HSE06": 4.97}, "Hill_bulk_and_shear_moduli_GPa": {"r²SCAN+rVV10": [149, 55]}, "gap_eV": {"r²SCAN+rVV10": 2.33, "r²SCAN": 2.23, "PBEsol": 2.07, "LDA": 2.06, "HSE06": 3.88}, "lattice_constants_A": {"r²SCAN+rVV10": [5.283, 5.206, 5.213], "r²SCAN": [5.326, 5.218, 5.24], "PBEsol": [5.253, 5.195, 5.199], "LDA": [5.176, 5.157, 5.173], "HSE06": [5.309, 5.201, 5.216]}, "share_of_Hf_and_Zr_with_eight_bonds_of_those_that_vacancies_allow": {"r²SCAN+rVV10": 0.75, "r²SCAN": 0.35, "PBEsol": 0.8, "LDA": 0.75, "HSE06": 0.35}, "what_explains_them_in_r²SCAN+rVV10": {"volume_per_cation_site_A3": 35.84, "density_g_per_cm3": 7.822, "by_element": {"Ce": {"coordination": 7.6, "bond_A": 2.311, "bader_charge_e": 2.41, "mean_born_charge_e": 5.49, "shift_against_O_pm_per_MV_per_cm": 1.17}, "Hf": {"coordination": 6.7, "bond_A": 2.154, "bader_charge_e": 2.73, "mean_born_charge_e": 5.47, "shift_against_O_pm_per_MV_per_cm": 1.76}, "Zr": {"coordination": 6.7, "bond_A": 2.172, "bader_charge_e": 2.69, "mean_born_charge_e": 5.61, "shift_against_O_pm_per_MV_per_cm": 2.33}, "O": {"coordination": 3.5, "bond_A": 2.212, "bader_charge_e": -1.3, "mean_born_charge_e": -2.76}}, "largest_shear_stress_that_the_held_shape_leaves_GPa": 0.5, "anions'_mean_tetragonal_shift_along_a_b_c_A": [0.19, 0.02, 0.04], "effective_polar_frequency_per_cm": 217, "ions'_part_of_the_permittivity_33": {"linear": 38.9, "between fields of ±1 MV/cm": 41.3}}}, "monoclinic (P2₁/c)": {"not_found": "It relaxed to a structure nearer to the tetragonal phase. It ended 0.18 Å rms from the pure tetragonal phase, with 0 atoms over 0.7 Å from its sites, and 12% of the way to the antipolar phase."}}, "changes": {"from": "Hf0.5Zr0.5O2, stress-free", "the tetragonal phase's mean static permittivity": {"r²SCAN+rVV10": -18.4, "r²SCAN": -42.0, "PBEsol": -18.3, "LDA": -11.8, "HSE06": -29.4, "methods_agree_on_the_sign": "yes"}}, "r²SCAN+rVV10_structure_of_the_tetragonal_phase": {"cell_A": [[10.565, 0.0, 0.0], [0.0, 10.413, 0.0], [0.0, 0.0, 10.425]], "fractional_positions": {"Ce": "0.0046 0.9944 0.9995; 0.0098 0.0042 0.5056; 0.0006 0.2538 0.2464; 0.2471 0.5115 0.2477; 0.4990 0.2446 0.2563; 0.4948 0.5003 0.5034; 0.4934 0.7532 0.7492; 0.7489 0.2440 0.9956; 0.7493 0.5006 0.2516; 0.7484 0.4983 0.7498; 0.7460 0.7493 0.0018; 0.7531 0.7601 0.4995", "Hf": "0.0121 0.2462 0.7546; 0.9946 0.5037 0.5033; 0.9968 0.7489 0.2495; 0.2406 0.2601 0.4941; 0.2389 0.7428 0.5111; 0.4990 0.2483 0.7559; 0.4956 0.4958 0.0001; 0.4989 0.7536 0.2483; 0.7414 0.9992 0.7522; 0.7545 0.2472 0.5029", "Zr": "0.0004 0.5007 0.9955; 0.0049 0.7453 0.7579; 0.2531 0.9958 0.2555; 0.2599 0.0045 0.7503; 0.2529 0.2519 0.9997; 0.2449 0.4928 0.7504; 0.2548 0.7483 0.0004; 0.4938 0.9998 0.0049; 0.4938 0.0009 0.4971; 0.7519 0.0018 0.2532", "O": "0.1479 0.1304 0.1167; 0.1208 0.1303 0.3686; 0.1651 0.1276 0.6224; 0.1149 0.1175 0.8599; 0.1153 0.3870 0.1209; 0.1302 0.3859 0.3912; 0.0960 0.3777 0.6336; 0.1474 0.3663 0.8776; 0.1349 0.6389 0.1115; 0.1043 0.6366 0.3731; 0.1357 0.6147 0.6157; 0.1073 0.6111 0.8614; 0.1061 0.8839 0.1550; 0.1632 0.8816 0.3944; 0.1138 0.8667 0.6438; 0.1448 0.8644 0.8863; 0.3875 0.1120 0.1313; 0.3562 0.1306 0.3956; 0.4160 0.1031 0.6493; 0.3550 0.1339 0.8807; 0.3632 0.3714 0.1122; 0.3728 0.3796 0.3745; 0.3452 0.3564 0.6295; 0.3951 0.3835 0.8665; 0.3954 0.6237 0.1264; 0.3578 0.6519 0.3789; 0.3706 0.6163 0.6334; 0.3508 0.6233 0.8834; 0.3488 0.8681 0.1223; 0.4086 0.8991 0.3524; 0.3538 0.8714 0.6120; 0.3859 0.8873 0.8755; 0.6368 0.1149 0.1350; 0.6128 0.1206 0.3948; 0.6673 0.1418 0.6441; 0.5980 0.1201 0.8806; 0.6081 0.3781 0.1221; 0.6376 0.3681 0.3836; 0.5972 0.3702 0.6322; 0.6315 0.3695 0.8768; 0.6312 0.6266 0.1272; 0.6050 0.6308 0.3701; 0.6296 0.6317 0.6254; 0.6028 0.6185 0.8810; 0.5934 0.8734 0.1184; 0.6452 0.8751 0.3594; 0.6094 0.8918 0.6194; 0.6371 0.8810 0.8690; 0.8832 0.1217 0.1229; 0.8509 0.1246 0.3731; 0.9138 0.1653 0.6080; 0.8621 0.1173 0.8571; 0.8686 0.3806 0.1107; 0.8885 0.3763 0.3724; 0.8449 0.4007 0.5977; 0.9027 0.3690 0.8632; 0.8991 0.6259 0.1302; 0.8681 0.6244 0.3814; 0.8965 0.6400 0.6305; 0.8677 0.6158 0.8841; 0.8546 0.8749 0.1348; 0.9009 0.8741 0.3714; 0.8585 0.9013 0.6294; 0.8903 0.8637 0.8703"}}, "notes_on_the_results": {"doubts": ["In r²SCAN+rVV10, r²SCAN, LDA and HSE06 the tetragonal cell has distorted with the cell's own period, and only 35 to 75% of the Hf and Zr that could have eight bonds keep them. That can halve its permittivity."]}, "run_times": ["one phase's search with PET-MAD, and its r²SCAN+rVV10 relaxations in our DFT code, 6 runs (96 atoms): 484 to 2,194 s each on 4 vCPUs (AMD EPYC).", "r²SCAN+rVV10 relaxations and responses to fields and strains, for 1 phase, in our DFT code (96 atoms): 1,773 s on 16 vCPUs (AMD EPYC).", "the phases relaxed again in r²SCAN, in our DFT code, with steps from PET-MAD (96 atoms): 218 s on 8 vCPUs (AMD EPYC).", "r²SCAN relaxations and responses to fields and strains, for 1 phase, in our DFT code (96 atoms): 633 s on 16 vCPUs (AMD EPYC).", "the phases relaxed again in PBEsol, in our DFT code, with steps from PET-MAD (96 atoms): 104 s on 8 vCPUs (AMD EPYC).", "PBEsol relaxations and responses to fields and strains, for 1 phase, in our DFT code (96 atoms): 484 s on 16 vCPUs (AMD EPYC).", "the phases relaxed again in LDA, in our DFT code, with steps from PET-MAD (96 atoms): 199 s on 8 vCPUs (AMD EPYC).", "LDA relaxations and responses to fields and strains, for 1 phase, in our DFT code (96 atoms): 429 s on 16 vCPUs (AMD EPYC).", "HSE06 relaxations and responses to fields and strains, for 1 phase, in our DFT code (96 atoms): 139 s on one H200."]}